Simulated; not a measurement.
{"formula": "Ba2Rh4InSb3", "space_group": "P-4m2", "property": "Bader charges", "method": {"name": "r²SCAN, with Bader's analysis of the density", "program": "our DFT code", "known_error": "In our tests on over 100 crystals, our DFT code's and VASP's mean charges of an element differed by 0.01 e in the median, and by about 0.3 e at most, in perchlorates, where our DFT code's match a calculation with all the electrons."}, "notes": ["Sites are numbered by element in the order of the structure's list, and are given only where an element's atoms differ by 0.05 e or more.", "A Bader charge is not an oxidation state: in a salt it's usually smaller, and in an alloy it also counts how the atoms share the space.", "Our own script averages the atoms' charges, and gives any maximum of the density on a bond between two like atoms of a non-metal or metalloid to those atoms.", "Electrons between the atoms, as in an electride, count as an atom's unless the density has a maximum there.", "The values leave out spin–orbit coupling.", "The remaining notes are on the crystal's structure and ground state.", "The magnetic orders were compared without spin–orbit coupling, which is strong on Rh, and can change which is lowest."], "caution": "The crystal's structure or ground state is in some doubt; see the notes after the results.", "values": {"mean_charges_e": {"Ba": 1.26, "Rh": -0.73, "In": 0.44, "Sb": -0.02}, "charges_of_unlike_sites_e": {"Rh1": -0.56, "Rh2": -0.57, "Rh3": -0.89, "Sb1": -0.08, "Sb2": 0.01}, "mean_basin_volumes_Å3": {"Ba": 24.8, "Rh": 22.3, "In": 19.9, "Sb": 24.2}}, "structure": {"cell": {"a": 4.639, "c": 10.754}, "sites": [["Ba", "2g", 0, 0.5, 0.2481], ["Rh", "1a", 0, 0, 0], ["Rh", "1b", 0.5, 0.5, 0], ["Rh", "2g", 0, 0.5, 0.6276], ["In", "1c", 0.5, 0.5, 0.5], ["Sb", "1d", 0, 0, 0.5], ["Sb", "2g", 0, 0.5, 0.8758]], "relaxed_in": "r²SCAN", "starting_structure": "a calculated one from the Alexandria database"}, "ground_state": {"method": "r²SCAN", "program": "our DFT code", "energy_above_hull_meV_per_atom": 53, "magnetic_order": "antiferromagnetic", "kind_of_order_is_decided_in_this_method": false}, "notes_on_the_results": {"notes": ["The remaining notes are on the crystal's structure and ground state.", "The magnetic order is undecided, since the lowest states are too close to rank with confidence. DFT often gives a metal weak moments that the real one lacks, so this one's may not be real."]}, "run_times": {"this_property": ["Our DFT code, r²SCAN single point with Bader charges (20 atoms, 256 k-points, spin-polarised): 86 s on 16 vCPUs (AMD EPYC)."]}}